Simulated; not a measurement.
{"series": "Guests in place of Pd at 0.0 and 4.5 Å in Pd(111)", "what_changes": "the guest", "about": "These values are gathered from the members' own records, and the series may have further members that aren't given here. A pair of members is compared in the methods that have both. The methods disagree on it if two put it in opposite orders, each by more than any stated margin, and it's otherwise too close to tell if one is within that margin. Signs are counted likewise. A percentage is null where the mean size is within the margin. Agreement between methods doesn't show that they're right.", "quantities": [{"quantity": "the formation energy at the inner site, in eV", "methods_and_checks": ["Plane-wave PAW DFT in VASP 6.6.1, with its usual datasets at 450 eV. rev-vdW-DF2 made the structures, from the proposals of the learned potential PET-MAD. RPBE, BEEF-vdW and r²SCAN+rVV10 are single points on those, with all lengths scaled to each one's own lattice. The face is an ideal one, in a small cell with no other defect, and energies are electronic unless they say otherwise. The outer site is that element's outermost, and the inner one the deepest that was calculated on the same sublattice, each with its depth under the face's outermost atoms. B, C, N, O, P, S, the halogens, Ga, As, In and Sb are counted from their hydrides less H2, H from H2, Mn from its free atom, and the rest from their solids. Our check against measurements, mostly quoted ones, had only lone atoms in pure metals, with no halogen and only two on a lattice site. It added the interstitials' zero-point energies. For the deepest H's energy against the enthalpy of solution in the bulk, in 14 cases (H), rev-vdW-DF2 was off by a mean 0.11 eV (24% of their mean size), and by 21% in the changes between them, which met our mark. The first figure is 42% in RPBE, 52% in BEEF-vdW and 23% in r²SCAN+rVV10. For the face's state against the deepest, beside the enthalpy of segregation, in 15 cases (C, S, Si and H), rev-vdW-DF2 was off by a mean 0.29 eV (23% of their mean size), and by 56% in the changes between them, which missed our mark. The first figure is 25% in RPBE, 25% in BEEF-vdW and 30% in r²SCAN+rVV10. Those on a lattice site were off by 0.70 eV (50%) and 0.75 eV (79%), against measurements that we had marked beforehand as weak."], "members": [{"member": "H", "note": "At 0.0 Å the guest lies 1.7 Å off the site, at the side of the vacancy, whose own cost these energies include. At 4.5 Å the guest lies 1.4 Å off the site, at the side of the vacancy, whose own cost these energies include.", "rev-vdW-DF2": 1.0, "RPBE": 0.88, "BEEF-vdW": 1.04, "r²SCAN+rVV10": 0.9}, {"member": "C", "note": "At 0.0 Å the guest lies 2.0 Å off the site, beside or over the vacancy, rather than in it. At 4.5 Å the guest lies 2.0 Å off the site, beside or over the vacancy, rather than in it.", "rev-vdW-DF2": 2.72, "RPBE": 2.73, "BEEF-vdW": 2.67, "r²SCAN+rVV10": 2.79}, {"member": "O", "note": "At 0.0 Å the guest lies 2.0 Å off the site, beside or over the vacancy, rather than in it. At 4.5 Å the guest lies 1.1 Å off the site, beside or over the vacancy, rather than in it. The state at 0.0 Å isn't the lowest that was found. A structure with the guest over 2.4 Å from the site lies 0.42 eV lower, in rev-vdW-DF2 on the structures' mesh, and such structures weren't sought for themselves.", "rev-vdW-DF2": 3.35, "RPBE": 3.52, "BEEF-vdW": 3.31, "r²SCAN+rVV10": 3.33}, {"member": "F", "note": "At 0.0 Å the guest lies 2.2 Å off the site, beside or over the vacancy, rather than in it.", "rev-vdW-DF2": 2.7, "RPBE": 2.88, "BEEF-vdW": 2.5, "r²SCAN+rVV10": 2.57}, {"member": "Mg", "rev-vdW-DF2": -2.17, "RPBE": -2.15, "BEEF-vdW": -2.19, "r²SCAN+rVV10": -2.17}, {"member": "Al", "rev-vdW-DF2": -2.85, "RPBE": -2.77, "BEEF-vdW": -2.73, "r²SCAN+rVV10": -2.91}, {"member": "Si", "rev-vdW-DF2": -1.94, "RPBE": -1.83, "BEEF-vdW": -1.77, "r²SCAN+rVV10": -2.0}, {"member": "P", "rev-vdW-DF2": -1.28, "RPBE": -0.81, "BEEF-vdW": -1.08, "r²SCAN+rVV10": -1.2}, {"member": "S", "rev-vdW-DF2": -0.07, "BEEF-vdW": 0.1, "r²SCAN+rVV10": -0.01}, {"member": "Cl", "note": "At 0.0 Å the guest lies 2.1 Å off the site, beside or over the vacancy, rather than in it.", "rev-vdW-DF2": 2.04, "RPBE": 2.55, "BEEF-vdW": 2.04, "r²SCAN+rVV10": 2.12}, {"member": "Sc", "rev-vdW-DF2": -3.81, "RPBE": -3.66, "BEEF-vdW": -3.76, "r²SCAN+rVV10": -3.94}, {"member": "Ti", "rev-vdW-DF2": -3.38, "RPBE": -3.23, "BEEF-vdW": -3.16, "r²SCAN+rVV10": -3.51}, {"member": "Ni", "note": "The state at 0.0 Å is 0.08 eV lower with spin in rev-vdW-DF2, with a moment of 8.1 μB. Every method's energy includes that gain, and the structure wasn't relaxed with it. The state at 2.3 Å is 0.10 eV lower with spin in rev-vdW-DF2, with a moment of 8.1 μB. Every method's energy includes that gain, and the structure wasn't relaxed with it. The state at 4.5 Å is 0.08 eV lower with spin in rev-vdW-DF2, with a moment of 8.5 μB. Every method's energy includes that gain, and the structure wasn't relaxed with it."}, {"member": "Cu"}, {"member": "Zn", "rev-vdW-DF2": -1.47, "RPBE": -1.47, "BEEF-vdW": -1.49, "r²SCAN+rVV10": -1.59}, {"member": "Ga", "rev-vdW-DF2": -3.57, "RPBE": -3.22, "BEEF-vdW": -3.42, "r²SCAN+rVV10": -3.77}, {"member": "Ge", "rev-vdW-DF2": -1.67, "RPBE": -1.63, "BEEF-vdW": -1.63, "r²SCAN+rVV10": -1.76}, {"member": "Br", "note": "At 0.0 Å the guest lies 1.3 Å off the site, beside or over the vacancy, rather than in it.", "rev-vdW-DF2": 1.41, "RPBE": 1.97, "BEEF-vdW": 1.46, "r²SCAN+rVV10": 1.6}, {"member": "Nb", "rev-vdW-DF2": -2.88, "RPBE": -2.75, "BEEF-vdW": -2.67, "r²SCAN+rVV10": -2.99}, {"member": "Mo", "rev-vdW-DF2": -1.27, "RPBE": -1.12, "BEEF-vdW": -1.01, "r²SCAN+rVV10": -1.23}, {"member": "Ru", "note": "The state at 0.0 Å is 0.09 eV lower with spin in rev-vdW-DF2, with a moment of 6.4 μB. Every method's energy includes that gain, and the structure wasn't relaxed with it. The state at 2.3 Å is 0.03 eV lower with spin in rev-vdW-DF2, with a moment of 6.1 μB. Every method's energy includes that gain, and the structure wasn't relaxed with it.", "rev-vdW-DF2": 0.5, "BEEF-vdW": 0.6}, {"member": "Rh"}, {"member": "Ag", "rev-vdW-DF2": -0.02, "RPBE": -0.02, "BEEF-vdW": -0.07, "r²SCAN+rVV10": -0.07}, {"member": "In", "rev-vdW-DF2": -4.03, "RPBE": -3.6, "BEEF-vdW": -4.0, "r²SCAN+rVV10": -4.22}, {"member": "Sn", "rev-vdW-DF2": -2.22, "RPBE": -2.15, "BEEF-vdW": -2.26, "r²SCAN+rVV10": -2.38}, {"member": "Sb", "rev-vdW-DF2": -3.42, "RPBE": -2.93, "BEEF-vdW": -3.37, "r²SCAN+rVV10": -3.5}, {"member": "I", "note": "At 0.0 Å the guest lies 0.9 Å off the site, beside or over the vacancy, rather than in it.", "r²SCAN+rVV10": 0.4}, {"member": "Hf", "rev-vdW-DF2": -4.21, "RPBE": -4.07, "BEEF-vdW": -4.08, "r²SCAN+rVV10": -4.36}, {"member": "Ta", "rev-vdW-DF2": -3.16, "RPBE": -3.03, "BEEF-vdW": -2.93, "r²SCAN+rVV10": -3.24}, {"member": "W", "rev-vdW-DF2": -1.46, "RPBE": -1.29, "BEEF-vdW": -1.15, "r²SCAN+rVV10": -1.38}, {"member": "Ir"}, {"member": "Pt", "rev-vdW-DF2": -0.1, "RPBE": -0.08, "BEEF-vdW": -0.07}]}, {"quantity": "the energy at the outer site over that at the inner, in eV", "methods_and_checks": ["Plane-wave PAW DFT in VASP 6.6.1, with its usual datasets at 450 eV. rev-vdW-DF2 made the structures, from the proposals of the learned potential PET-MAD. RPBE, BEEF-vdW and r²SCAN+rVV10 are single points on those, with all lengths scaled to each one's own lattice. The face is an ideal one, in a small cell with no other defect, and energies are electronic unless they say otherwise. The outer site is that element's outermost, and the inner one the deepest that was calculated on the same sublattice, each with its depth under the face's outermost atoms. B, C, N, O, P, S, the halogens, Ga, As, In and Sb are counted from their hydrides less H2, H from H2, Mn from its free atom, and the rest from their solids. Our check against measurements, mostly quoted ones, had only lone atoms in pure metals, with no halogen and only two on a lattice site. It added the interstitials' zero-point energies. For the deepest H's energy against the enthalpy of solution in the bulk, in 14 cases (H), rev-vdW-DF2 was off by a mean 0.11 eV (24% of their mean size), and by 21% in the changes between them, which met our mark. The first figure is 42% in RPBE, 52% in BEEF-vdW and 23% in r²SCAN+rVV10. For the face's state against the deepest, beside the enthalpy of segregation, in 15 cases (C, S, Si and H), rev-vdW-DF2 was off by a mean 0.29 eV (23% of their mean size), and by 56% in the changes between them, which missed our mark. The first figure is 25% in RPBE, 25% in BEEF-vdW and 30% in r²SCAN+rVV10. Those on a lattice site were off by 0.70 eV (50%) and 0.75 eV (79%), against measurements that we had marked beforehand as weak."], "members": [{"member": "H", "note": "At 0.0 Å the guest lies 1.7 Å off the site, at the side of the vacancy, whose own cost these energies include. At 4.5 Å the guest lies 1.4 Å off the site, at the side of the vacancy, whose own cost these energies include.", "rev-vdW-DF2": -0.49, "RPBE": -0.38, "BEEF-vdW": -0.49, "r²SCAN+rVV10": -0.46}, {"member": "C", "note": "At 0.0 Å the guest lies 2.0 Å off the site, beside or over the vacancy, rather than in it. At 4.5 Å the guest lies 2.0 Å off the site, beside or over the vacancy, rather than in it.", "RPBE": -0.42, "BEEF-vdW": -0.52, "r²SCAN+rVV10": -0.52}, {"member": "O", "note": "At 0.0 Å the guest lies 2.0 Å off the site, beside or over the vacancy, rather than in it. At 4.5 Å the guest lies 1.1 Å off the site, beside or over the vacancy, rather than in it. The state at 0.0 Å isn't the lowest that was found. A structure with the guest over 2.4 Å from the site lies 0.42 eV lower, in rev-vdW-DF2 on the structures' mesh, and such structures weren't sought for themselves.", "rev-vdW-DF2": -1.14, "RPBE": -1.16, "BEEF-vdW": -1.09, "r²SCAN+rVV10": -1.04}, {"member": "F", "note": "At 0.0 Å the guest lies 2.2 Å off the site, beside or over the vacancy, rather than in it.", "rev-vdW-DF2": -1.51, "RPBE": -1.61, "BEEF-vdW": -1.45, "r²SCAN+rVV10": -1.49}, {"member": "Mg", "rev-vdW-DF2": -0.04, "RPBE": 0.14, "BEEF-vdW": 0.08, "r²SCAN+rVV10": -0.02}, {"member": "Al", "rev-vdW-DF2": 0.15}, {"member": "Si", "BEEF-vdW": -0.19}, {"member": "P", "rev-vdW-DF2": -0.7, "RPBE": -0.65, "BEEF-vdW": -0.66, "r²SCAN+rVV10": -0.78}, {"member": "S", "rev-vdW-DF2": -0.99, "RPBE": -0.93, "BEEF-vdW": -0.9, "r²SCAN+rVV10": -1.07}, {"member": "Cl", "note": "At 0.0 Å the guest lies 2.1 Å off the site, beside or over the vacancy, rather than in it.", "rev-vdW-DF2": -2.17, "RPBE": -2.33, "BEEF-vdW": -2.11, "r²SCAN+rVV10": -2.35}, {"member": "Sc", "RPBE": 0.37, "BEEF-vdW": 0.35}, {"member": "Ti", "rev-vdW-DF2": 0.58, "RPBE": 0.63, "BEEF-vdW": 0.58, "r²SCAN+rVV10": 0.61}, {"member": "Ni", "note": "The state at 0.0 Å is 0.08 eV lower with spin in rev-vdW-DF2, with a moment of 8.1 μB. Every method's energy includes that gain, and the structure wasn't relaxed with it. The state at 2.3 Å is 0.10 eV lower with spin in rev-vdW-DF2, with a moment of 8.1 μB. Every method's energy includes that gain, and the structure wasn't relaxed with it. The state at 4.5 Å is 0.08 eV lower with spin in rev-vdW-DF2, with a moment of 8.5 μB. Every method's energy includes that gain, and the structure wasn't relaxed with it.", "r²SCAN+rVV10": 0.23}, {"member": "Cu", "rev-vdW-DF2": 0.07, "BEEF-vdW": 0.07, "r²SCAN+rVV10": 0.12}, {"member": "Zn", "rev-vdW-DF2": -0.04, "RPBE": 0.04, "BEEF-vdW": -0.01, "r²SCAN+rVV10": 0.02}, {"member": "Ga", "rev-vdW-DF2": -0.14, "RPBE": -0.04, "BEEF-vdW": -0.09}, {"member": "Ge", "rev-vdW-DF2": -0.39, "BEEF-vdW": -0.31, "r²SCAN+rVV10": -0.38}, {"member": "Br", "note": "At 0.0 Å the guest lies 1.3 Å off the site, beside or over the vacancy, rather than in it.", "rev-vdW-DF2": -2.04, "RPBE": -2.07, "BEEF-vdW": -1.96, "r²SCAN+rVV10": -2.34}, {"member": "Nb", "rev-vdW-DF2": 0.81, "r²SCAN+rVV10": 0.8}, {"member": "Mo", "rev-vdW-DF2": 0.84}, {"member": "Ru", "note": "The state at 0.0 Å is 0.09 eV lower with spin in rev-vdW-DF2, with a moment of 6.4 μB. Every method's energy includes that gain, and the structure wasn't relaxed with it. The state at 2.3 Å is 0.03 eV lower with spin in rev-vdW-DF2, with a moment of 6.1 μB. Every method's energy includes that gain, and the structure wasn't relaxed with it.", "rev-vdW-DF2": 0.46, "r²SCAN+rVV10": 0.47}, {"member": "Rh", "rev-vdW-DF2": 0.32, "RPBE": 0.31, "BEEF-vdW": 0.31, "r²SCAN+rVV10": 0.33}, {"member": "Ag", "rev-vdW-DF2": -0.31}, {"member": "In", "rev-vdW-DF2": -0.38, "RPBE": -0.24, "BEEF-vdW": -0.23, "r²SCAN+rVV10": -0.34}, {"member": "Sn", "rev-vdW-DF2": -0.43}, {"member": "Sb", "rev-vdW-DF2": -0.63, "r²SCAN+rVV10": -0.66}, {"member": "I", "note": "At 0.0 Å the guest lies 0.9 Å off the site, beside or over the vacancy, rather than in it.", "rev-vdW-DF2": -1.74, "RPBE": -1.6, "BEEF-vdW": -1.53, "r²SCAN+rVV10": -2.0}, {"member": "Hf", "rev-vdW-DF2": 0.62, "RPBE": 0.7, "BEEF-vdW": 0.72, "r²SCAN+rVV10": 0.64}, {"member": "Ta", "rev-vdW-DF2": 0.87, "RPBE": 0.89, "BEEF-vdW": 0.9, "r²SCAN+rVV10": 0.87}, {"member": "W", "rev-vdW-DF2": 0.93, "RPBE": 0.91, "BEEF-vdW": 0.92, "r²SCAN+rVV10": 0.93}, {"member": "Ir", "rev-vdW-DF2": 0.46}, {"member": "Pt", "rev-vdW-DF2": 0.1, "RPBE": 0.09, "r²SCAN+rVV10": 0.08}]}]}